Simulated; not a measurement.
{"formula": "Zr3PtGa3", "space_group": "C2/m", "property": "electric field gradients and quadrupole couplings", "method": {"name": "r²SCAN", "program": "dft", "known_error": "These runs use's own PAW data, which differ from the ground state's."}, "notes": ["The gradients are for atoms at rest. Vzz is the tensor's principal value of largest size. A coupling is the size of eQVzz/h, for the isotope's tabulated quadrupole moment Q (Stone, IAEA, INDC(NDS)-0833, 2021). A site's number counts its element's sites in the structure's order.", "Spin–orbit coupling is left out, which can move the gradients at and beside Pt. In our tests it moved some heavy elements' by next to nothing, and Bi's in Bi₂Se₃ by over half.", "We haven't compared a gradient at Pt with measurement, so the known error doesn't cover it."], "caution": "Some of these results are doubtful; see the notes after them.", "values": {"sites": {"Zr1": {"Vzz_1e21_V_per_m2": -4.5, "asymmetry": 0.71, "isotope": "91Zr", "quadrupole_coupling_size_MHz": 19.2, "highest_NQR_line_MHz": 5.32}, "Zr2": {"Vzz_1e21_V_per_m2": 3.02, "asymmetry": 0.4, "isotope": "91Zr", "quadrupole_coupling_size_MHz": 12.9, "highest_NQR_line_MHz": 3.75}, "Zr3": {"Vzz_1e21_V_per_m2": -2.61, "asymmetry": 0.7, "isotope": "91Zr", "quadrupole_coupling_size_MHz": 11.1, "highest_NQR_line_MHz": 3.09}, "Pt": {"Vzz_1e21_V_per_m2": 20.0, "asymmetry": 0.34, "Vzz_axis": "at 73° to its shortest bond (to Ga)"}, "Ga1": {"Vzz_1e21_V_per_m2": -3.97, "asymmetry": 0.93, "isotope": "69Ga", "quadrupole_coupling_size_MHz": 16.4, "highest_NQR_line_MHz": 9.33}, "Ga2": {"Vzz_1e21_V_per_m2": -2.48, "asymmetry": 0.98, "isotope": "69Ga", "quadrupole_coupling_size_MHz": 10.2, "highest_NQR_line_MHz": 5.88}, "Ga3": {"Vzz_1e21_V_per_m2": 2.55, "asymmetry": 0.45, "isotope": "69Ga", "quadrupole_coupling_size_MHz": 10.6, "highest_NQR_line_MHz": 5.45}}}, "structure": {"cell": {"a": 10.222, "b": 4.028, "c": 13.357, "beta": 108.81}, "sites": [["Zr", "4i", 0.0179, 0, 0.3744], ["Zr", "4i", 0.1091, 0, 0.9256], ["Zr", "4i", 0.2328, 0, 0.228], ["Pt", "4i", 0.2668, 0, 0.6176], ["Ga", "4i", 0.3701, 0, 0.462], ["Ga", "4i", 0.3864, 0, 0.9257], ["Ga", "4i", 0.4898, 0, 0.7753]], "relaxed_in": "r²SCAN", "starting_structure": "a calculated one from the Alexandria database"}, "ground_state": {"method": "r²SCAN", "program": "dft", "energy_above_hull_meV_per_atom": 42, "magnetic_order": "none"}, "notes_on_the_results": {"notes": ["By Löwdin's projections in the DFT code, Pt's d orbitals hold 8.88 electrons, and dxy + dx²−y² − (dxz + dyz)/2 − dz² is −0.01, with z along the axis of Vzz. These counts move charge from anions to cations, so they compare only between sites with like neighbours, and to about 0.03 electron. A positive imbalance makes Vzz more positive, but uneven p orbitals, which aren't counted, often outweigh it.", "The gradient at Pt is what is left of large parts that cancel.", "At Zr1, Zr2, Zr3, Ga1, Ga2 and Ga3, a coarser mesh of k-points may change the gradient by up to a quarter, or by 0.04 × 10²¹ V/m² where it is small.", "Where the asymmetry is near 1, Vzz's sign and axis say little."]}, "run_times": {"this_property": ["r²SCAN single point with electric field gradients (14 atoms, 800 k-points): 2.2 min on 16 vCPUs (Intel Xeon).", "r²SCAN single point with electric field gradients on a coarser k-mesh as a check (14 atoms, 400 k-points): 70 s on 4 vCPUs (Intel Xeon).", "r²SCAN single point (14 atoms, 400 k-points): 25 s on 16 vCPUs (AMD EPYC).", "Together these used 46 vCPU-minutes."]}}